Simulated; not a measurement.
{"formula": "BaCaGe4", "space_group": "Immm", "property": "optical response and colour of a metal", "method": {"name": "r²SCAN", "program": "dft", "known_error": "In our tests on 21 metals, its reflectance near 633 nm missed the measured one by 4 percentage points in the median, but by 19 to 28 in copper, TiN and AuAl₂, and in an earlier test by 38 in VN."}, "notes": ["The spectrum is that of independent particles, without local fields or spin–orbit coupling. The free electrons' damping isn't calculated, but taken as 0.1 eV. The transitions between bands are smeared by 0.1 eV, and their lifetimes, which would smooth peaks and dips, are left out.", "A reflectance is a flat surface's at normal incidence, and the colour is that of its mirror reflection in daylight. They and ε are means over polarisations. The film is free-standing and has that mean ε, and the sunlight is AM1.5G. The sphere is far smaller than the wavelength, and a value for a range is a mean over photon energy. The dip is the lowest clear local minimum from 390 to 750 nm, and its place is only rough.", "The lowest plasmon is taken as the first energy at which ε₁ rises through zero with an ε₂ under 2, or under 5 if that zero is sharp. The strongest peak of energy loss can lie far higher. Over 8 eV ε₁ often grazes zero, so the plasmon can be many eV wide, and another zero could have counted. Its energy hasn't been tested against measurement."], "values": {"unscreened_plasma_energy_of_free_electrons_eV": 4.76, "least_unscreened_plasma_energy_over_polarisations_eV": 2.79, "polarisation_of_plasmon_and_onset": "along b", "lowest_plasmon_eV": 12.14, "interband_onset_eV": null, "reflectance_percent": {"450 nm": 46, "550 nm": 39, "633 nm": 37, "650 nm": 37}, "permittivity_at_633_nm": {"ε1": 2.5, "ε2": 8.6}, "dip_in_reflectance": {"wavelength_nm": 640, "reflectance_percent": 37}, "interband_ε2": {"0.5 eV": 44, "0.75 eV": 30, "1 eV": 17, "1.25 eV": 16, "1.5 eV": 9.7, "2 eV": 8.6, "3 eV": 13, "5 eV": 7.3}, "colour_CIELAB": {"L*": 69, "a*": 0, "b*": -7, "C*": 7}, "sunlight_absorbed_by_an_opaque_piece_percent": 48, "daylight_through_a_10_nm_film_percent": 37, "width_of_hyperbolic_range_eV": 0.0, "absorption_of_a_small_sphere_in_water_um2_per_um3": {"400 to 700 nm": 13, "700 to 1350 nm": 11}, "mean_interband_ε2_from_800_to_2500_nm": 22}, "structure": {"cell": {"a": 4.052, "b": 8.161, "c": 9.408}, "sites": [["Ba", "2a", 0, 0, 0], ["Ca", "2c", 0.5, 0.5, 0], ["Ge", "8l", 0, 0.3381, 0.2272]], "relaxed_in": "r²SCAN", "starting_structure": "a calculated one from the Alexandria database"}, "ground_state": {"method": "r²SCAN", "program": "dft", "energy_above_hull_meV_per_atom": 128, "magnetic_order": "none"}, "notes_on_the_results": {"notes": ["The free electrons' plasma energy is 4.76 eV (4.6 along a, 6.3 along b and 2.8 along c). The plasmon is given for light polarised along b, where the crystal conducts best. That polarisation's ε₁ first rises through zero at 2.30 eV, but with an ε₂ of 17 that is too damped to count as a plasmon. The lowest zero that is sharp, or has little loss, is the plasmon at 12.14 eV.", "Up to 8 eV, the mean ε₂ of the transitions between bands has a local peak of 14 at 2.8 eV. For light polarised along b, the ε₂ of the transitions between bands is already over 1 at 0.3 eV, the lowest energy that is looked at, so no onset is given. A clear window, in which it stays under 1 just above the plasmon, is looked for only where the plasmon lies under 5 eV.", "At 633 nm, by axis, ε is 10 + 8.4i along a, −6.2 + 14i along b and 3.5 + 3.4i along c. Depending on the polarisation, it reflects 35% along a, 59% along b and 18% along c, a contrast of 41 points.", "Between 0.5 and 5 eV, a small sphere of it in water absorbs with its most prominent peak at 1.55 eV, where its cross-section for each volume is 15 μm² per μm³ and ε is −1.3 + 5.3i for the polarisation that absorbs most. By 5 eV that cross-section has risen further, to 71. The sphere's plasmon needs ε₁ near −3.5 and a small ε₂.", "From 2.37 eV to 5.31 eV, ε₁ is negative for one polarisation and positive for another, and that is the widest of several such stretches. But to count as hyperbolic it has to be larger in size than ε₂ in both, and no such range is 0.05 eV wide. Within that stretch it comes nearest at 3.49 eV, where ε is 2.0 + 18i along a, −8.1 + 11i along b and 5.7 + 7.7i along c."]}, "run_times": {"this_property": ["r²SCAN single point with independent-particle optics (6 atoms, 432 k-points, 216-point k-mesh for the optics, 93 bands, k·p interpolation between the k-points): 65 s on 4 vCPUs (Intel Xeon)."]}}